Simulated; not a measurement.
{"formula": "Pt5Cu6Ag", "space_group": "Cmmm", "property": "orbital make-up of the electronic states", "method": {"name": "r²SCAN, with Löwdin's projections of the states", "program": "our DFT code", "known_error": "In our tests on 61 crystals, our DFT code and VASP agreed within 0.05 eV on a centre and 1 point on a share nine times in ten, but another choice of orbitals often changes a share by 10 to 60% of itself, and typically moves a centre by 0.1 eV, or by 0.3 for an early metal's d and 0.7 for a metal's p."}, "notes": ["Our DFT code projects the states on free atoms' orbitals, made orthogonal by Löwdin's method, and our own script averages over energy, so counts and shares are approximate.", "A shell's centre is the mean energy of the middle 80% of its filled states, over all its element's atoms, and its marks are the means around their 10% and 90% points. Its count includes its share of the bonds, so a formally empty shell has one too.", "Energies are from the Fermi level, and states are counted down to −12 eV. A shell may have gaps between its marks, so its centre is a mean and needn't be a level. Weight in a distant band can pull a mark far out, and the centre too.", "Densities of states are of both spins, and are converged to about 5%, except beside narrow peaks and in dips. Those at the Fermi level are averaged over about 0.1 eV, so beside a steep edge they take in its tail.", "The rest of the states lies in shells that aren't named, such as most elements' outer s, or in no orbital, as between the atoms. Most metals' empty p shells aren't projected on, so their neighbours' counts and shares take in part of that weight.", "These states are calculated without spin–orbit coupling, which would split Pt 5d."], "values": {"filled_shells": {"Pt 5d": {"electrons_per_atom": 9.2, "centre_eV": -2.88, "lower_mark_eV": -5.3, "upper_mark_eV": -0.5}, "Cu 3d": {"electrons_per_atom": 9.7, "centre_eV": -2.28, "lower_mark_eV": -4.2, "upper_mark_eV": -0.9}, "Ag 4d": {"electrons_per_atom": 9.8, "centre_eV": -4.77, "lower_mark_eV": -5.9, "upper_mark_eV": -2.3}}, "states_at_the_fermi_level_per_eV_per_atom": 0.49, "mean_states_per_eV_per_atom_in_ranges_from_the_fermi_level": {"−1.5 to 0 eV": 1.67, "−0.3 to 0 eV": 1.03, "0 to 0.3 eV": 0.36, "0 to 1.5 eV": 0.27}, "shares_at_the_fermi_level_percent": {"Pt 5d": 49, "Cu 3d": 26, "Ag 4d": 2, "the rest": 23}, "states_at_the_fermi_level_per_eV_per_atom_of_its_element": {"Pt 5d": 0.58, "Cu 3d": 0.26, "Ag 4d": 0.092}}, "structure": {"cell": {"a": 3.939, "b": 11.805, "c": 7.009}, "sites": [["Pt", "2a", 0, 0, 0], ["Pt", "4i", 0, 0.3343, 0], ["Pt", "4j", 0, 0.3326, 0.5], ["Cu", "4l", 0, 0.5, 0.2486], ["Cu", "8n", 0, 0.1682, 0.2483], ["Ag", "2d", 0, 0, 0.5]], "relaxed_in": "r²SCAN", "starting_structure": "a calculated one from the Alexandria database"}, "ground_state": {"method": "r²SCAN", "program": "our DFT code", "energy_above_hull_meV_per_atom": 39, "magnetic_order": "none"}, "notes_on_the_results": {"notes": ["Within 1.5 eV of the Fermi level the density of states, per eV and atom and averaged over about 0.1 eV, is highest (2.51) at −1.40 eV. Within 1.5 eV of the Fermi level it is lowest (0.21) at +1.25 eV."]}, "run_times": {"this_property": ["Our DFT code, r²SCAN single point with density of states (12 atoms, 500 k-points, 3,240-point k-mesh for the density of states): 97 s on 16 vCPUs (Intel Xeon)."]}}